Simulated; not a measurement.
{"formula": "La3Ta2N5S2", "space_group": "I4/mmm", "property": "band gap", "method": {"name": "HSE06, without phonons or spin–orbit coupling, but for the values that name the coupling", "program": "dft", "known_error": "In our tests on 150 semiconductors to which it gave 1 to 4 eV, HSE06 missed the measured gap by 0.3 eV on average, and was up to about 1 eV too narrow in ionic ones."}, "notes": ["The change that spin–orbit coupling makes to the gap is from HSE06 made self-consistent with it.", "Coordinates of k are in the reciprocal axes of the conventional cell."], "structure": {"cell": {"a": 4.097, "c": 23.23}, "sites": [["La", "2a", 0, 0, 0], ["La", "4e", 0, 0, 0.1664], ["Ta", "4e", 0, 0, 0.416], ["N", "2b", 0, 0, 0.5], ["N", "8g", 0, 0.5, 0.0921], ["S", "4e", 0, 0, 0.298]], "relaxed_in": "r²SCAN", "starting_structure": "a calculated one from the Alexandria database"}, "values": {"band_gap_eV": 1.07, "gap_type": "indirect", "valence_top_at": "zone-boundary point k = (0.5, 0.5, 0)", "conduction_bottom_at": "Γ", "least_direct_gap_eV": 1.22, "least_direct_gap_at": "Γ", "band_gap_with_spin_orbit_eV": 1.05, "least_direct_gap_with_spin_orbit_eV": 1.09}, "ground_state": {"method": "r²SCAN", "program": "dft", "energy_above_hull_meV_per_atom": 0, "band_gap_eV": 0.64, "band_gap_with_spin_orbit_eV": 0.62, "magnetic_order": "none"}, "run_times": {"this_property": ["HSE06 single point with band energies, 2 runs (12 atoms): 12 s (25 k-points, bands at 1 k-point) and 40 s (147 k-points, bands at 3 k-points) on 16 vCPUs (AMD EPYC).", "HSE06 single point (12 atoms, 147 k-points): 62 s on 16 vCPUs (AMD EPYC).", "HSE06+SOC single point with band energies (12 atoms, 25 k-points, bands at 1 k-point): 65 s on 16 vCPUs (AMD EPYC).", "Together these used 48 vCPU-minutes."]}}